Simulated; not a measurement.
{"formula": "SrGa2Si2O8", "space_group": "P2_1/c", "property": "point defect", "of": {"defect": "N on O's site", "site": ["O", "4e", 0.2747, 0.6441, 0.0067]}, "method": {"name": "DD-RSH-CAM supercell at one k-point, with the atoms held where r²SCAN left them after a search in PBEsol, and corrected for its size", "program": "VASP 6.6.1, with our DFT code for the band gap and the permittivities, and pydefect 0.10.1 for the correction", "known_error": "Four deep acceptors' levels were 0.4 to 1.2 eV deeper than measured."}, "notes": ["The remaining notes are on the crystal's structure and ground state.", "The gap in r²SCAN is typically 20 to 30% too narrow, by our tests."], "caution": "Some of these results are doubtful; see the notes after them.", "values": {"stable_charges": null, "transition_levels": null}, "structure": {"cell": {"a": 8.406, "b": 9.512, "c": 9.01, "beta": 90.72}, "sites": [["Sr", "4e", 0.2484, 0.0865, 0.1113], ["Ga", "4e", 0.0731, 0.6902, 0.0534], ["Ga", "4e", 0.4305, 0.0747, 0.7282], ["Si", "4e", 0.0595, 0.0817, 0.7435], ["Si", "4e", 0.4463, 0.7008, 0.062], ["O", "4e", 0.0115, 0.0689, 0.3098], ["O", "4e", 0.0593, 0.6285, 0.6232], ["O", "4e", 0.0635, 0.1932, 0.6074], ["O", "4e", 0.2365, 0.0741, 0.8197], ["O", "4e", 0.2747, 0.6441, 0.0067], ["O", "4e", 0.4261, 0.1965, 0.5727], ["O", "4e", 0.4382, 0.6363, 0.6193], ["O", "4e", 0.4842, 0.0985, 0.3058]], "relaxed_in": "r²SCAN", "starting_structure": "a calculated one from the Materials Project"}, "ground_state": {"method": "r²SCAN", "program": "our DFT code", "energy_above_hull_meV_per_atom": 0, "magnetic_order": "none"}, "notes_on_the_results": {"notes": ["Charges from +3 to −1 were calculated, in a supercell of 104 atoms whose images lie 12.2 Å apart. There, at one mean-value k-point, away from Γ, VASP relaxed 17 defect structures with PBEsol, and then, with r²SCAN, the best at each charge that the defect held. A relaxation stops, often at its first step in the second functional, once it is predicted to gain under 4 meV more in the first or 8 meV in the second, and that gain is counted. One that runs out of steps may have up to 50 meV left. The size correction (after Kumagai and Oba) uses a static permittivity of 6.5 to 7.1 by axis. Of three sites it is on the one that is lowest at a charge of −1, by 0.28 and 0.47 eV in PBEsol. Its other charges were started only there, and on another site its levels may differ. Of the eight sites that O has, only three were calculated.", "VASP then ran DD-RSH-CAM on five of the defect's structures and on the perfect cell, with the atoms held. Those are the states that were stable in r²SCAN or might become so, and the hybrid hasn't tested any other charge. The valence-band top is the perfect cell's highest level, moved by r²SCAN's step from its k-point to the true top, and the gap of 8.6 eV is DD-RSH-CAM's by our DFT code. DD-RSH-CAM's share of exact exchange falls from 100% at short range to 37% at long range, which is the inverse of the crystal's electronic permittivity, and is half way between at 0.4 Å.", "Its levels in DD-RSH-CAM aren't settled, since not every run finished soundly.", "Counting from the valence-band top, the study from r²SCAN's energies, in HSE06's gap of 6.0 eV, has (+2/+1) at 0.58 eV; (+1/0) at 0.72 eV; (0/−1) at 3.09 eV. That puts (+2/+1) 5.38 eV, (+1/0) 5.25 eV and (0/−1) 2.87 eV below HSE06's conduction-band bottom.", "These further numbers aren't settled. By DD-RSH-CAM's own states, at +2, +1, 0 and −1, (+2/0) lies 2.44 eV above the valence-band top, and (0/−1) lies 3.38 eV below the conduction-band bottom.", "The remaining notes are on the crystal's structure and ground state.", "Learned potentials relaxed some other structures of this formula and put them higher, and DFT didn't calculate them, so one may still be lower."]}, "run_times": {"this_property": ["Our DFT code, r²SCAN DFPT permittivity and Born charges with their ground state (52 atoms, 16 k-points, further k-points of its own for the field's response): 47 s on 16 vCPUs (AMD EPYC).", "Our DFT code, RPA@r²SCAN dielectric matrix at one q-point with its ground state (52 atoms, 1 k-point, 3,005 empty bands, 100 eV screening cutoff): 89 s on 16 vCPUs (AMD EPYC).", "Our DFT code, DD-RSH-CAM single point (52 atoms, 8 k-points): 84 s on 32 vCPUs (AMD EPYC).", "Our DFT code, r²SCAN single point (52 atoms, 16 k-points): 17 s on 16 vCPUs (Intel Xeon).", "Our DFT code, HSE06 single point (52 atoms, 8 k-points): 2.5 min on 32 vCPUs (Intel Xeon).", "Our DFT code, r²SCAN single point with band energies (52 atoms, 36 k-points, bands at 4 k-points): 33 s on 16 vCPUs (Intel Xeon).", "Our DFT code, r²SCAN DFPT Γ-point phonons, permittivity and Born charges with their ground state (52 atoms, 16 k-points, further k-points of its own for the field's response): 5.0 min on 16 vCPUs (Intel Xeon).", "pydefect, finite-size charge corrections, 21 runs: 2 to 3 s each on 4 vCPUs (AMD EPYC), summing to 51 s.", "Its runs, timed or not, include those on the perfect crystal, and the semilocal search for the defect's structures."]}}